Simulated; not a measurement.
{"formula": "Zr2InC", "space_group": "P6_3/mmc", "property": "relaxed structure and ground state", "method": {"name": "PBE+D3", "program": "dft", "in_general": "The crystal is relaxed with density functional theory in a plane-wave PAW code, using PBE+D3, with spin. That is PBE, a GGA functional, with the D3(BJ) correction for dispersion forces. DFT starts from a learned potential's guess (PET-MAD or PET-OMat) where that lies near the starting structure, and from the starting structure too where the guess goes far. A few collinear magnetic orders are tried wherever a moment survives, and the relaxation keeps the starting symmetry unless such an order lowers it. All this is at 0 K, for perfectly ordered crystals, without zero-point energy, spin–orbit coupling or a Hubbard U."}, "structure": {"cell": {"a": 3.333, "c": 14.928}, "sites": [["Zr", "4f", "1/3", "2/3", 0.5828], ["In", "2c", "1/3", "2/3", 0.25], ["C", "2a", 0, 0, 0]], "relaxed_in": "PBE+D3", "starting_structure": "a calculated one from the Materials Project", "before_relaxation": {"space_group": "P6_3/mmc", "cell": {"a": 3.363, "c": 15.034}, "sites": [["Zr", "4f", "1/3", "2/3", 0.5823], ["In", "2c", "1/3", "2/3", 0.25], ["C", "2a", 0, 0, 0]]}}, "values": {"volume_Å3_per_atom": 17.96, "density_g_per_cm3": 7.15, "formation_energy_eV_per_atom": -0.759, "band_gap_eV": 0.0, "magnetic_order": "none"}, "notes_on_the_results": {"notes": ["Relaxed Zr₂InC: space group P6_3/mmc, 8 atoms in the primitive cell, 17.96 Å³ per atom, 7.15 g/cm³", "Neighbours: Zr has 3 C at 2.29 Å, 9 Zr (3 at 3.13 and 6 at 3.33 Å) and 3 In at 3.15 Å. In has 6 Zr at 3.15 Å and 6 In at 3.33 Å [anticuboctahedron]. C has 6 Zr at 2.29 Å [CZr₆ octahedron, angles 86 to 94°].", "Formation energy: −0.759 eV per atom, from hcp Zr (space group P6_3/mmc), fcc In (space group Fm-3m, not its usual form) and graphite (space group P6_3/mmc).", "Magnetism: no moments. No lower state came from starting with parallel spins.", "Band gap (PBE+D3): none, so it is a metal. Its electrons could fill whole bands, but these overlap the next by at least 1.82 eV. The density of states at the Fermi level, averaged over about 0.1 eV, is 0.28 per eV per atom."]}, "run_times": {"this_calculation": ["PBE+D3 single point, 5 runs (8 atoms): from 7 s (363 k-points, spin-polarised, light settings) to 14 s (98 k-points, spin-polarised) on 4 vCPUs, summing to 53 s.", "PBE+D3 relaxation (8 atoms, 363 k-points, 5 steps): 23 s on 4 vCPUs (Intel Xeon).", "PBE+D3 single point with band energies (8 atoms, 432 k-points, bands at 150 k-points): 34 s on 4 vCPUs (Intel Xeon).", "s-dftd3, D3 dispersion energies at several volumes (8 atoms): 1 s on 4 vCPUs (AMD EPYC).", "Together these used 7.4 vCPU-minutes."]}}